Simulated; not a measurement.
{"formula": "SrTiO3", "space_group": "I4/mcm", "property": "point defect", "of": {"defect": "interstitial Ti"}, "method": {"name": "r²SCAN supercell at one k-point, searched from several starting structures in PBEsol, corrected for its size, and set against HSE06's band edges", "program": "VASP 6.6.1, with our DFT code for the band edges and the permittivity, and pydefect 0.10.1 for the correction", "known_error": "This sort of defect wasn't checked systematically, but donors' levels deeper than 0.1 eV were 0.4 eV from measured ones on average, and anion vacancies' 0.6 eV; formation energies were 0.5 eV off for Schottky and Frenkel pairs, nearly all in halides, and a like calculation of neutral oxygen vacancies was 0.8 eV off."}, "notes": ["Charges from +4 to +2 were calculated, in a supercell of 60 atoms whose images lie 9.6 Å apart. There, at one mean-value k-point, away from Γ, VASP relaxed eight defect structures with PBEsol, and then, with r²SCAN, the best at each charge that the defect held. A relaxation stops, often at its first step in the second functional, once it is predicted to gain under 4 meV more in the first or 8 meV in the second, and that gain is counted. One that runs out of steps may have up to 50 meV left. The size correction (after Kumagai and Oba) uses a static permittivity taken as over 200. In our DFT code's perturbation theory with r²SCAN a polar vibration is imaginary, at 88i cm⁻¹, so the crystal has no static permittivity of its own, and that vibration is taken as real and very soft.", "Where Ti has a partly filled d or f shell, its levels are less sure, since r²SCAN misplaces such a shell.", "Only its likeliest places were calculated, so a lower one may have been missed. Only the nearest neighbours are listed, so longer bonds may be left out.", "The remaining notes are on the crystal's structure and ground state.", "The gap in r²SCAN is typically 20 to 30% too narrow, by our tests."], "caution": "Some of these results are doubtful; see the notes after them.", "structure": {"cell": {"a": 5.518, "c": 7.827}, "sites": [["Sr", "4b", 0, 0.5, 0.25], ["Ti", "4c", 0, 0, 0], ["O", "4a", 0, 0, 0.25], ["O", "8h", 0.2333, 0.7333, 0]], "relaxed_in": "r²SCAN", "starting_structure": "a calculated one from the Materials Project"}, "values": {"stable_charges": null, "transition_levels": null, "formation_energy_with_fermi_level_at_valence_band_top_eV": null, "formation_energy_with_fermi_level_in_mid_gap_eV": null}, "ground_state": {"method": "r²SCAN", "program": "our DFT code", "energy_above_hull_meV_per_atom": 0, "magnetic_order": "none"}, "notes_on_the_results": {"notes": ["By its imaginary polar vibration the perfect crystal would distort at 0 K, and these numbers are for the undistorted form.", "The band edges are HSE06's, by our DFT code, 3.4 eV apart. Aligned by the mean electrostatic potential, HSE06's valence-band top lies 0.70 eV below r²SCAN's, and its conduction-band bottom 0.40 eV above r²SCAN's, whose gap is 2.29 eV with the supercell's settings. Unless it is said below, a deep level stays put while those edges move, so its depth changes by that edge's shift.", "The defect's levels aren't settled, since at a charge of +2 a run didn't finish or didn't settle.", "The study goes on without counting those runs of the defect, so none of the numbers below is settled. That leaves no calculated state at a charge of +2, though one there may be stable. It may lie far lower, so any formation energy below may be far too high, and any charge beyond those that were calculated is a guess. As the Fermi level rises through the gap, the defect's charge goes from +4 to +3, then +2, then +1, then 0. (+4/+3) lies 2.63 eV above the valence-band top and 0.75 eV below the conduction-band bottom: its electron traps itself on a single Ti (one with 5 O neighbours). That comes from the closed shell's own orbital, counted from the band edge, which avoids the self-interaction that spreads such a carrier. This level moves with that edge, so HSE06's shift is no part of its depth. (+3/+2) isn't settled: at a charge of +2, a state that holds its electron may be missing. (+2/+1) isn't settled: at a charge of +2, a state that holds its electron may be missing. (+1/0) isn't settled: at a charge of +1, a further electron may well be held like the one before it, but this method can't show by how much. It isn't known whether the defect can turn negative.", "At a charge of +4, it has 5 O at 1.80 to 2.03 Å, and one Sr atom has moved 0.8 Å away from it. At a charge of +3 the defect has the trapped electron. 73% of its orbital is on one Ti, with 7% on one Sr nearby. The Ti's 5 bonds to O, of 1.80 to 2.03 Å, change by between −0.02 and +0.24 Å.", "Formation energy, not settled: −1.53 eV with the Fermi level in mid-gap (−8.30 eV at the valence-band top and 4.47 eV or less at the conduction-band bottom), under the conditions of growth that favour the defect most, with a chemical potential, counted from the element at 0 K, of −0.27 eV for Ti, in equilibrium with solid Sr₄Ti₃O₁₀ from the Materials Project and solid Ti₂O from the Materials Project. Under the conditions that favour it least, it costs 8.58 eV more. Where the energy is below zero, the defect would form until it had moved the Fermi level.", "At a charge of +3 the defect can capture a hole from the valence-band top, which frees 2.63 eV. Its luminescence isn't settled, since its levels aren't, so these numbers are only for information. The atoms then move, by 2.5 amu^½ Å in mass-weighted distance, and give 0.69 eV to phonons, so the emission peaks at 1.95 eV. Of that relaxation, 0.15 eV is the correction for the cell's size, mostly for the ions' polarisation beyond it. The motion and its forces are only those within the cell. By the forces that set off that motion, the phonons' mean energy is 60 meV, and so the Huang–Rhys factor is 11. That makes the band 0.48 eV wide at half its height in the cold, and 0.53 eV at 300 K. The two states' parabolas cross 1.4 eV up, which is the classical barrier to capture without light. Any error in HSE06's gap passes into these energies."]}, "run_times": {"this_property": ["Our DFT code, r²SCAN single point, 2 runs (10 atoms): 5 s (75 k-points) and 8 s (7×7×7 k-mesh) on 4 vCPUs (AMD EPYC).", "Our DFT code, HSE06 single point with band energies (10 atoms, 75 k-points, bands at 3 k-points): 20 s on 16 vCPUs (AMD EPYC).", "Our DFT code, r²SCAN single point with band energies (10 atoms, 6×6×6 k-mesh, bands at 4 k-points): 7 s on 4 vCPUs (AMD EPYC).", "Our DFT code, r²SCAN DFPT Γ-point phonons, permittivity and Born charges with their ground state (10 atoms, 5×5×5 k-mesh, further k-points of its own for the field's response): 16 s on 16 vCPUs (AMD EPYC).", "pydefect, finite-size charge corrections, 16 runs: 2 to 4 s each on 4 vCPUs (AMD EPYC), summing to 38 s.", "Its runs, timed or not, include those on the perfect crystal, and any on an element, but not those behind its hull of competing phases."]}}